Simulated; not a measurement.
{"formula": "TiFePt3", "space_group": "C2/c", "property": "orbital make-up of the electronic states", "method": {"name": "r²SCAN, with Löwdin's projections of the states", "program": "our DFT code", "known_error": "In our tests on 61 crystals, our DFT code and VASP agreed within 0.05 eV on a centre and 1 point on a share nine times in ten, but another choice of orbitals often changes a share by 10 to 60% of itself, and typically moves a centre by 0.1 eV, or by 0.3 for an early metal's d and 0.7 for a metal's p."}, "notes": ["Our DFT code projects the states on free atoms' orbitals, made orthogonal by Löwdin's method, and our own script averages over energy, so counts and shares are approximate.", "A shell's centre is the mean energy of the middle 80% of its filled states, over all its element's atoms, and its marks are the means around their 10% and 90% points. Its count includes its share of the bonds, so a formally empty shell has one too.", "Energies are from the Fermi level, and states are counted down to −12 eV, or −17 for Ti 3d. A shell may have gaps between its marks, so its centre is a mean and needn't be a level. Weight in a distant band can pull a mark far out, and the centre too.", "Densities of states are of both spins, and are converged to about 5%, except beside narrow peaks and in dips. Those at the Fermi level are averaged over about 0.1 eV, so beside a steep edge they take in its tail.", "The rest of the states lies in shells that aren't named, such as most elements' outer s, or in no orbital, as between the atoms. Most metals' empty p shells aren't projected on, so their neighbours' counts and shares take in part of that weight.", "These states are calculated without spin–orbit coupling, which would split Pt 5d.", "The remaining notes are on the crystal's structure and ground state.", "r²SCAN puts the magnetic metals Cr, Fe and Co too low in energy beside many of their compounds, so one that has been made can seem unstable, most of all where that element is among its competing phases.", "r²SCAN can give a metal moments that are too large, or that the real one lacks, and can choose the wrong order."], "values": {"filled_shells": {"Ti 3d": {"electrons_per_atom": 2.8, "centre_eV": -2.58, "lower_mark_eV": -5.8, "upper_mark_eV": -0.3}, "Fe 3d": {"electrons_per_atom": 6.5, "centre_eV": -3.31, "lower_mark_eV": -5.5, "upper_mark_eV": -0.8}, "Pt 5d": {"electrons_per_atom": 9.0, "centre_eV": -3.77, "lower_mark_eV": -6.0, "upper_mark_eV": -1.4}}, "states_at_the_fermi_level_per_eV_per_atom": 0.67, "mean_states_per_eV_per_atom_in_ranges_from_the_fermi_level": {"−1.5 to 0 eV": 0.79, "−0.3 to 0 eV": 0.76, "0 to 0.3 eV": 0.6, "0 to 1.5 eV": 0.74}, "shares_at_the_fermi_level_percent": {"Pt 5d": 31, "Ti 3d": 27, "Fe 3d": 26, "the rest": 17}, "states_at_the_fermi_level_per_eV_per_atom_of_its_element": {"Ti 3d": 0.9, "Fe 3d": 0.86, "Pt 5d": 0.34}}, "structure": {"cell": {"a": 4.676, "b": 14.18, "c": 4.668, "beta": 107.61}, "sites": [["Ti", "4e", 0, 0.1465, 0.25], ["Fe", "4e", 0, 0.3553, 0.25], ["Pt", "4e", 0, 0.5548, 0.25], ["Pt", "4e", 0, 0.7486, 0.25], ["Pt", "4e", 0, 0.9433, 0.25]], "relaxed_in": "r²SCAN", "starting_structure": "a calculated one from the Alexandria database"}, "ground_state": {"method": "r²SCAN", "program": "our DFT code", "energy_above_hull_meV_per_atom": 72, "magnetic_order": "ferromagnetic"}, "notes_on_the_results": {"notes": ["Within 1.5 eV of the Fermi level the density of states, per eV and atom and averaged over about 0.1 eV, is highest (1.09) at +1.45 eV. Within 1.5 eV of the Fermi level it is lowest (0.58) at +0.50 eV."]}, "run_times": {"this_property": ["Our DFT code, r²SCAN single point with density of states (10 atoms, 8×8×8 k-mesh, 3,840-point k-mesh for the density of states, spin-polarised): 2.7 min on 16 vCPUs (AMD EPYC)."]}}